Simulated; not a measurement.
{"formula": "Na4Ge2Se5", "space_group": "P-1", "property": "spin–orbit splittings at the band edges", "method": {"name": "r²SCAN with spin–orbit coupling", "program": "dft", "known_error": "In our tests on 11 semiconductors with no atom heavier than tellurium, r²SCAN's split-off energies were typically 5% under the measured ones (in Carrier and Wei, arXiv:cond-mat/0403409), while its gaps are usually too narrow, and its spin splittings have had only one test against measurement (Sakano et al., arXiv:1205.3005)."}, "notes": ["The bands, and so the gap, were made self-consistent with spin–orbit coupling, with no atom moved.", "The crystal has an inversion, which with time reversal keeps every level twofold, so no band's spins are split.", "Coordinates of k are in the reciprocal axes of the conventional cell.", "The remaining notes are on the crystal's structure and ground state.", "The gap in r²SCAN+rVV10 is typically 20 to 30% too narrow, by our tests."], "structure": {"cell": {"a": 7.017, "b": 8.034, "c": 10.609, "alpha": 73.48, "beta": 70.9, "gamma": 81.74}, "sites": [["Na", "1a", 0, 0, 0], ["Na", "1h", 0.5, 0.5, 0.5], ["Na", "2i", 0.0858, 0.4803, 0.3148], ["Na", "2i", 0.2045, 0.9998, 0.5923], ["Na", "2i", 0.2728, 0.493, 0.8967], ["Ge", "2i", 0.382, 0.1577, 0.1671], ["Ge", "2i", 0.4258, 0.8428, 0.2299], ["Se", "2i", 0.057, 0.245, 0.1539], ["Se", "2i", 0.1623, 0.7485, 0.43], ["Se", "2i", 0.2558, 0.2463, 0.7451], ["Se", "2i", 0.3555, 0.742, 0.0521], ["Se", "2i", 0.4609, 0.2541, 0.33]], "relaxed_in": "r²SCAN+rVV10", "starting_structure": "a calculated one from the Materials Project"}, "values": {"r²SCAN_gap_without_the_coupling_eV": 2.23, "r²SCAN_gap_with_the_coupling_eV": 2.21, "valence_top_at": "near k = (0.38, −0.37, 0.38)", "conduction_bottom_at": "near k = (0.01, −0.39, 0.02)", "valence_spin_splitting_meV": 0, "valence_spin_splitting_coefficient_α_eV_Å": 0, "conduction_spin_splitting_meV": 0, "conduction_spin_splitting_coefficient_α_eV_Å": 0}, "ground_state": {"method": "r²SCAN+rVV10", "program": "dft", "energy_above_hull_meV_per_atom": 0, "magnetic_order": "none"}, "notes_on_the_results": {"notes": ["Without the coupling, neither edge is a threefold level that lies clear of the other bands, so no split-off energy is given."]}, "run_times": {"this_property": ["r²SCAN single point (22 atoms, 24 k-points): 23 s on 4 vCPUs (AMD EPYC).", "r²SCAN single point (22 atoms, 72 k-points): 18 s on 16 vCPUs (AMD EPYC).", "r²SCAN single point with band energies, 4 runs (22 atoms, 24 k-points): from 12 s (bands at 15 k-points) to 30 s (bands at 92 k-points) on 16 vCPUs, summing to 81 s.", "r²SCAN+SOC single point with band energies (22 atoms, 24 k-points, with a search for the band edges over many further k-points): 36 s on 16 vCPUs (AMD EPYC).", "Together these used 38 vCPU-minutes."]}}